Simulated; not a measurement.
{"series": "Core levels of the products of the adsorption of ethyl compounds, EtX, on bare Ta(110)", "what_changes": "the head group X", "about": "These values are gathered from the members' own records, and the series may have further members that aren't given here. A pair of members is compared in the methods that have both. The methods disagree on it if two put it in opposite orders, each by more than any stated margin, and it's otherwise too close to tell if one is within that margin. Signs are counted likewise. A percentage is null where the mean size is within the margin. Agreement between methods doesn't show that they're right.", "quantities": [{"quantity": "shift of the named atom's line from the free molecule's, in eV", "methods_and_checks": ["Plane-wave PAW DFT in VASP 6.6.1, as the difference of total energies with and without a core hole, corrected on a surface for the hole's periodic images. Each functional takes the same structure, which r²SCAN+rVV10 in our DFT code relaxed, mostly from a learned potential's proposal. Each element's binding energies are tied to one measured line, so the functionals' agreement on their size shows little, and it's their changes between members that test them. The runs have a frozen core, and on our test molecules r²SCAN's 2p shifts of Al, Si, P and S were on average 6 to 7% larger than all-electron PySCF's, by up to 0.6 eV, and some metals' were off by as large a share or more. A small shift whose initial- and final-state parts nearly cancel can be off by a larger one. A member with unlike atoms of an element gives the sort that its note names. Unless the quantity names an element, that atom can be of another element from one member to the next, as the one that binds comes first. Outside metals each face has its own zero, its vacuum level, so a change of binding energy between faces includes that of their potentials, and spectra wouldn't show it as it stands. Members can differ in their site and coverage, and their own records have the known errors."], "members": [{"member": "EtOH", "note": "1s of O in C2H5O, bonded to C, and to 3 Ta of the surface; counted from free EtOH's O bonded to H and C", "r²SCAN": -1.58, "RPBE": -1.75, "PBEsol": -1.47}, {"member": "EtSH", "note": "2p3/2 of S in C2H5S, bonded to C, and to 4 Ta of the surface; counted from free EtSH's S bonded to H and C; its sort is unchecked against measurements", "r²SCAN": -1.24, "RPBE": -1.4, "PBEsol": -1.19}], "agreement": {"margin": 0.1, "all methods": {"on_each_member's_sign": {"agree": 2, "disagree": 0}, "on_each_pair's_order": {"agree": 1, "disagree": 0}}, "RPBE against r²SCAN": {"on_each_member's_sign": {"agree": 2, "disagree": 0}, "on_each_pair's_order": {"agree": 1, "disagree": 0}, "mean_difference": -0.165, "mean_absolute_difference_as_percent_of_the_mean_size": 11.7, "mean_absolute_difference_in_changes_between_members_as_percent_of_their_mean_size": 2.9}, "PBEsol against r²SCAN": {"on_each_member's_sign": {"agree": 2, "disagree": 0}, "on_each_pair's_order": {"agree": 1, "disagree": 0}, "mean_difference": 0.08, "mean_absolute_difference_as_percent_of_the_mean_size": 5.7, "mean_absolute_difference_in_changes_between_members_as_percent_of_their_mean_size": 17.6}}}, {"quantity": "C 1s binding energy from the Fermi level, in eV", "methods_and_checks": ["Plane-wave PAW DFT in VASP 6.6.1, as the difference of total energies with and without a core hole, corrected on a surface for the hole's periodic images. Each functional takes the same structure, which r²SCAN+rVV10 in our DFT code relaxed, mostly from a learned potential's proposal. Each element's binding energies are tied to one measured line, so the functionals' agreement on their size shows little, and it's their changes between members that test them. The runs have a frozen core, and on our test molecules r²SCAN's 2p shifts of Al, Si, P and S were on average 6 to 7% larger than all-electron PySCF's, by up to 0.6 eV, and some metals' were off by as large a share or more. A small shift whose initial- and final-state parts nearly cancel can be off by a larger one. A member with unlike atoms of an element gives the sort that its note names. Unless the quantity names an element, that atom can be of another element from one member to the next, as the one that binds comes first. Outside metals each face has its own zero, its vacuum level, so a change of binding energy between faces includes that of their potentials, and spectra wouldn't show it as it stands. Members can differ in their site and coverage, and their own records have the known errors."], "members": [{"member": "EtOH", "note": "1s of C in C2H5O, bonded to 2 H, O and C", "r²SCAN": 286.35, "RPBE": 286.3, "PBEsol": 286.27}, {"member": "EtSH", "note": "1s of C in C2H5S, bonded to 2 H, C and S; its sort is unchecked against measurements", "r²SCAN": 285.0, "RPBE": 285.03, "PBEsol": 285.05}], "agreement": {"margin": 0.1, "all methods": {"on_each_member's_sign": {"agree": 2, "disagree": 0}, "on_each_pair's_order": {"agree": 1, "disagree": 0}}, "RPBE against r²SCAN": {"on_each_member's_sign": {"agree": 2, "disagree": 0}, "on_each_pair's_order": {"agree": 1, "disagree": 0}, "mean_difference": -0.01, "mean_absolute_difference_as_percent_of_the_mean_size": 0.0, "mean_absolute_difference_in_changes_between_members_as_percent_of_their_mean_size": 5.9}, "PBEsol against r²SCAN": {"on_each_member's_sign": {"agree": 2, "disagree": 0}, "on_each_pair's_order": {"agree": 1, "disagree": 0}, "mean_difference": -0.015, "mean_absolute_difference_as_percent_of_the_mean_size": 0.0, "mean_absolute_difference_in_changes_between_members_as_percent_of_their_mean_size": 9.6}}}, {"quantity": "shift from the substrate's own line, of a surface atom that the species has changed, in eV", "methods_and_checks": ["Plane-wave PAW DFT in VASP 6.6.1, as the difference of total energies with and without a core hole, corrected on a surface for the hole's periodic images. Each functional takes the same structure, which r²SCAN+rVV10 in our DFT code relaxed, mostly from a learned potential's proposal. Each element's binding energies are tied to one measured line, so the functionals' agreement on their size shows little, and it's their changes between members that test them. The runs have a frozen core, and on our test molecules r²SCAN's 2p shifts of Al, Si, P and S were on average 6 to 7% larger than all-electron PySCF's, by up to 0.6 eV, and some metals' were off by as large a share or more. A small shift whose initial- and final-state parts nearly cancel can be off by a larger one. A member with unlike atoms of an element gives the sort that its note names. Unless the quantity names an element, that atom can be of another element from one member to the next, as the one that binds comes first. Outside metals each face has its own zero, its vacuum level, so a change of binding energy between faces includes that of their potentials, and spectra wouldn't show it as it stands. Members can differ in their site and coverage, and their own records have the known errors."], "members": [{"member": "EtOH", "note": "4f7/2 of surface Ta bonded to 10 Ta, and to O of the species", "r²SCAN": 0.49, "RPBE": 0.46, "PBEsol": 0.46}, {"member": "EtSH", "note": "4f7/2 of surface Ta bonded to 10 Ta, and to S of the species; its sort is unchecked against measurements", "r²SCAN": 0.41, "RPBE": 0.37, "PBEsol": 0.37}], "agreement": {"margin": 0.1, "all methods": {"on_each_member's_sign": {"agree": 2, "disagree": 0}, "on_each_pair's_order": {"agree": 0, "disagree": 0, "too_close_to_tell": 1}}, "RPBE against r²SCAN": {"on_each_member's_sign": {"agree": 2, "disagree": 0}, "on_each_pair's_order": {"agree": 0, "disagree": 0, "too_close_to_tell": 1}, "mean_difference": -0.035, "mean_absolute_difference_as_percent_of_the_mean_size": 7.8, "mean_absolute_difference_in_changes_between_members_as_percent_of_their_mean_size": null}, "PBEsol against r²SCAN": {"on_each_member's_sign": {"agree": 2, "disagree": 0}, "on_each_pair's_order": {"agree": 0, "disagree": 0, "too_close_to_tell": 1}, "mean_difference": -0.035, "mean_absolute_difference_as_percent_of_the_mean_size": 7.8, "mean_absolute_difference_in_changes_between_members_as_percent_of_their_mean_size": null}}}]}